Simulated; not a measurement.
{"formula": "Ba2BN2F", "space_group": "Pnma", "property": "point defect", "of": {"defect": "Ba vacancy", "site": ["Ba", "4c", 0.1777, 0.25, 0.5144]}, "method": {"name": "DD-RSH-CAM supercell at one k-point, with the atoms held where r²SCAN left them after a search in PBEsol, and corrected for its size", "program": "VASP 6.6.1, with our DFT code for the band gap and the permittivities, and pydefect 0.10.1 for the correction"}, "notes": ["Only the nearest neighbours are listed, so longer bonds may be left out.", "The remaining notes are on the crystal's structure and ground state.", "The gap in r²SCAN is typically 20 to 30% too narrow, by our tests."], "caution": "Some of these results are doubtful; see the notes after them.", "values": {"host_band_gap_eV": 4.84, "stable_charges": [2, 1, -1, -2], "transition_levels": [{"charges": "+2/+1", "above_valence_band_eV": 0.03, "below_conduction_band_eV": 4.81}, {"charges": "+1/-1", "above_valence_band_eV": 1.2, "below_conduction_band_eV": 3.64}, {"charges": "-1/-2", "above_valence_band_eV": 1.53, "below_conduction_band_eV": 3.3}]}, "structure": {"cell": {"a": 10.607, "b": 4.192, "c": 10.536}, "sites": [["Ba", "4c", 0.0287, 0.25, 0.1654], ["Ba", "4c", 0.1777, 0.25, 0.5144], ["B", "4c", 0.2226, 0.25, 0.8299], ["N", "4c", 0.1422, 0.25, 0.9293], ["N", "4c", 0.3111, 0.25, 0.7397], ["F", "4c", 0.4495, 0.25, 0.0949]], "relaxed_in": "r²SCAN", "starting_structure": "a guess, made by putting other elements into another crystal's structure, and relaxing or resizing it with learned potentials"}, "ground_state": {"method": "r²SCAN", "program": "our DFT code", "energy_above_hull_meV_per_atom": 0, "magnetic_order": "none"}, "notes_on_the_results": {"notes": ["Charges from +2 to −2 were calculated, in a supercell of 72 atoms whose images lie 10.5 Å apart. There, at one mean-value k-point, away from Γ, VASP relaxed 21 defect structures with PBEsol, and then, with r²SCAN, the best at each charge that the defect held. A relaxation stops, often at its first step in the second functional, once it is predicted to gain under 4 meV more in the first or 8 meV in the second, and that gain is counted. One that runs out of steps may have up to 50 meV left. The size correction (after Kumagai and Oba) uses a static permittivity of 12.8 to 13.0 by axis. Of two sites it is on the one that is lowest at a charge of −2, by 0.14 eV in PBEsol. Its other charges were started only there, and on another site its levels may differ.", "VASP then ran DD-RSH-CAM on six of the defect's structures and on the perfect cell, with the atoms held. Those are the states that were stable in r²SCAN or might become so, and the hybrid hasn't tested any other charge. The valence-band top is the perfect cell's highest level, moved by r²SCAN's step from its k-point to the true top, and the gap of 4.8 eV is DD-RSH-CAM's by our DFT code. DD-RSH-CAM's share of exact exchange falls from 100% at short range to 28% at long range, which is the inverse of the crystal's electronic permittivity, and is half way between at 0.4 Å.", "As the Fermi level rises through the gap, the defect's charge goes from +2 to +1, then −1, then −2. (+2/+1) lies 0.03 eV above the valence-band top and 4.81 eV below the conduction-band bottom. (+1/−1) lies 1.20 eV above the valence-band top and 3.64 eV below the conduction-band bottom. It takes more than one electron at once (negative U), and there the charge 0 lies 0.55 eV higher. (−1/−2) lies 1.53 eV above the valence-band top and 3.30 eV below the conduction-band bottom.", "Counting from the valence-band top, the study from r²SCAN's energies, in HSE06's gap of 3.7 eV, has (+2/+1) at 0.02 eV; (+1/−1) unsettled at 0.22 eV; (−1/−2) at 1.13 eV. That puts (+2/+1) 3.67 eV and (−1/−2) 2.56 eV below HSE06's conduction-band bottom. That study's energy at a charge of −1 isn't plain r²SCAN's, whose self-interaction tends to spread a carrier. The trapped hole's energy is taken from its orbital, as calculated in the same structure without that carrier. Not all of that study's levels are settled.", "At a charge of −2, its 3 nearest F (at first 2.63 to 2.68 Å away) move about 0.3 Å outwards, its 3 nearest N (at first 2.76 to 2.97 Å away) move by 0.2 to 0.6 Å outwards, and its 2 nearest B (at first 3.05 Å away) move about 0.05 Å outwards. At a charge of −1, with one unpaired electron and 82% of the atoms' spin on two N, its 3 nearest F (at first 2.63 to 2.68 Å away) move about 0.25 Å outwards, its 3 nearest N (at first 2.76 to 2.97 Å away) move by 0.2 to 0.6 Å outwards, and its 2 nearest B (at first 3.05 Å away) move about 0.05 Å outwards. At a charge of +1, with one unpaired electron and 78% of the atoms' spin on three N, one N atom nearby moves 1.7 Å towards the site, and then has 1 N at 1.34 Å and 1 B at 1.39 Å, while 3 other N atoms move 0.8 to 1.3 Å towards the site. At a charge of +2, one N atom nearby moves 1.9 Å towards the site, and then has 1 N at 1.29 Å and 1 B at 1.40 Å, while 2 other N atoms move 1.0 Å towards the site.", "At a charge of +2, DD-RSH-CAM leaves a force of 2.9 eV/Å, net of any in the perfect cell, on an atom, so that state might gain up to some tenths of an eV by relaxing. With self-interaction taken out, the study in r²SCAN traps a hole 1.13 eV from the valence-band top, at a charge of −1. Methods can differ by half an eV or more on such a carrier, even on one structure.", "At a charge of 0 or above, the vacancy's holes can bond the anions around it in many ways. So further starting structures brought those anions together, or moved one towards the empty site. The most promising new structures, if any, were also relaxed in r²SCAN, and count where it finds them clearly lower. A still lower one isn't ruled out. That near the valence-band top, and at so high a charge, (+2/+1) may not lie in the gap at all, given the error of the correction for the cell's size.", "In the study in r²SCAN, the last hole at a charge of +2 is bound hardly more deeply, if at all, than one that traps itself in the perfect crystal, which gains 0.30 eV with its self-interaction avoided. So it may belong or pass to the host, and that charge may not be stable. In our tests on seven alkali halides, DD-RSH-CAM's gap was within 0.45 eV of the measured one in five, and 0.8 and 1.3 eV too wide in the two fluorides. So this gap may be too wide, and levels may lie nearer one edge or both than is given."], "on_the_method": {"known_error": "This sort of defect wasn't checked systematically, but donors' levels deeper than 0.1 eV were 0.4 eV from measured ones on average, and anion vacancies' 0.2 eV."}}, "run_times": {"this_property": ["Our DFT code, r²SCAN DFPT permittivity and Born charges with their ground state (24 atoms, 32 k-points, further k-points of its own for the field's response): 25 s on 16 vCPUs (AMD EPYC).", "Our DFT code, RPA@r²SCAN dielectric matrix at one q-point with its ground state (24 atoms, 2 k-points, 1,954 empty bands, 150 eV screening cutoff): 1.8 min on 16 vCPUs (Intel Xeon).", "Our DFT code, DD-RSH-CAM single point (24 atoms, 32 k-points): 2.0 min on 32 vCPUs (Intel Xeon).", "Our DFT code, DD-RSH-CAM's screened stand-in single point with band energies (24 atoms, 32 k-points, bands at 1 k-point): 3.0 min on 32 vCPUs (Intel Xeon).", "Our DFT code, r²SCAN single point (24 atoms, 24 k-points): 17 s on 4 vCPUs (AMD EPYC).", "Our DFT code, HSE06 single point with band energies (24 atoms, 32 k-points, bands at 1 k-point): 1.7 min on 32 vCPUs (AMD EPYC).", "Our DFT code, r²SCAN single point with band energies (24 atoms, 63 k-points, bands at 4 k-points): 26 s on 4 vCPUs (AMD EPYC).", "Our DFT code, r²SCAN DFPT Γ-point phonons, permittivity and Born charges with their ground state (24 atoms, 32 k-points, further k-points of its own for the field's response): 66 s on 16 vCPUs (AMD EPYC).", "pydefect, finite-size charge corrections, 33 runs: 2 to 8 s each on 4 vCPUs, summing to 1.8 min.", "Its runs, timed or not, include those on the perfect crystal, and the semilocal search for the defect's structures."]}}